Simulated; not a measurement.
{"formula": "Y2Cu3AuGa4", "space_group": "P-4m2", "property": "plasma frequency and Fermi velocity", "method": {"name": "r²SCAN", "program": "The DFT code and BoltzTraP2 26.3.1", "known_error": "In our tests on 28 metals, its plasma frequencies missed the measured ones by 13% in the median and were mostly too high, most of all in the magnets Fe and FeSn, at 1.7 and 2.6 times the measured."}, "notes": ["BoltzTraP2 interpolated the bands from 1887 irreducible k-points. The sums over the Fermi surface are at 300 K, without spin–orbit coupling. The plasma frequency is Drude's, unscreened. All electrons are taken to have one mean free path λ, which isn't calculated. Correlations that make electrons heavier are left out."], "structure": {"cell": {"a": 4.13, "c": 10.207}, "sites": [["Y", "2g", 0, 0.5, 0.2552], ["Cu", "1a", 0, 0, 0], ["Cu", "2g", 0, 0.5, 0.6279], ["Au", "1b", 0.5, 0.5, 0], ["Ga", "1c", 0.5, 0.5, 0.5], ["Ga", "1d", 0, 0, 0.5], ["Ga", "2g", 0, 0.5, 0.8575]], "relaxed_in": "r²SCAN", "starting_structure": "a calculated one from the Alexandria database"}, "values": {"plasma_frequency_eV": 5.85, "rms_fermi_velocity_1e5_m_per_s": 7.21, "resistivity_times_mean_free_path_1e-16_ohm_m2": 10.8, "lowest_plasma_frequency_eV": 5.43, "highest_plasma_frequency_eV": 6.05, "resistivity_times_mean_free_path_along_best_axis_1e-16_ohm_m2": 9.89, "resistivity_times_mean_free_path_along_worst_axis_1e-16_ohm_m2": 13.3}, "ground_state": {"method": "r²SCAN", "program": "dft", "energy_above_hull_meV_per_atom": 30, "magnetic_order": "none"}, "notes_on_the_results": {"notes": ["The plasma frequency is 6.05 eV in the ab plane and 5.43 along c, with a root mean square of 5.85. On their own k-mesh, these sums have 0.44 states per eV and atom at the Fermi level.", "The resistivity times λ is 9.89 × 10⁻¹⁶ Ω m² in the ab plane and 13.3 along c, with a harmonic mean of 10.8."]}, "run_times": {"this_property": ["r²SCAN single point with band energies (10 atoms, 256 k-points, bands at 50 k-points): 25 s on 4 vCPUs (AMD EPYC).", "r²SCAN single point with band energies, 9 runs (10 atoms, 256 k-points): from 14 s (bands at 126 k-points) to 46 s (bands at 944 k-points) on 16 vCPUs, summing to 4.4 min.", "BoltzTraP2, band interpolation and Boltzmann transport, 5 runs (10 atoms, 7 bands): from 8 s (50 irreducible k-points) to 41 s (1,887 irreducible k-points) on 4 vCPUs (AMD EPYC), summing to 83 s.", "Together these used 78 vCPU-minutes."]}}